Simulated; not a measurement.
{"formula": "TiGeTe6", "space_group": "C2/m", "property": "point defect", "of": {"defect": "Ti vacancy"}, "method": {"name": "HSE06 supercell at one k-point, with the atoms held where r²SCAN+rVV10 left them after a search in PBEsol, and corrected for its size", "program": "VASP 6.6.1, with our DFT code for the band gap and the permittivities, and pydefect 0.10.1 for the correction"}, "notes": ["Only the nearest neighbours are listed, so longer bonds may be left out."], "caution": "Some of these results are doubtful; see the notes after them.", "structure": {"cell": {"a": 14.289, "b": 3.916, "c": 17.631, "beta": 104.96}, "sites": [["Ti", "4i", 0.2357, 0, 0.2598], ["Ge", "4i", 0.2203, 0, 0.4066], ["Te", "4i", 0.0893, 0, 0.1163], ["Te", "4i", 0.1281, 0, 0.6545], ["Te", "4i", 0.1831, 0, 0.8202], ["Te", "4i", 0.3456, 0, 0.9812], ["Te", "4i", 0.3746, 0, 0.5361], ["Te", "4i", 0.4149, 0, 0.7459]], "relaxed_in": "r²SCAN+rVV10", "starting_structure": "a calculated one from the Materials Project"}, "values": {"host_band_gap_eV": 0.56, "stable_charges": null, "transition_levels": [{"charges": "0/-1", "above_valence_band_eV": null, "below_conduction_band_eV": null}, {"charges": "-1/-2", "above_valence_band_eV": null, "below_conduction_band_eV": null}]}, "ground_state": {"method": "r²SCAN+rVV10", "program": "our DFT code", "energy_above_hull_meV_per_atom": 0, "magnetic_order": "none"}, "notes_on_the_results": {"notes": ["Charges from +2 to −4 were calculated, in a supercell of 80 atoms whose images lie 12.1 Å apart. There, at one mean-value k-point, away from Γ, VASP relaxed 18 defect structures with PBEsol, and then, with r²SCAN+rVV10, the best at each charge that the defect held. A relaxation stops, often at its first step in the second functional, once it is predicted to gain under 4 meV more in the first or 8 meV in the second, and that gain is counted. One that runs out of steps may have up to 50 meV left. The size correction (after Kumagai and Oba) uses a static permittivity of 9 to 66 by axis, from our DFT code's perturbation theory with r²SCAN. That functional gives this crystal a direct gap of only 0.53 eV, so the permittivity is a rough one, from a coarse k-mesh that avoids the points of high symmetry.", "VASP then ran HSE06 on three of the defect's structures and on the perfect cell, with the atoms held. Those are the states that were stable in r²SCAN or might become so, and the hybrid hasn't tested any other charge. The valence-band top is the perfect cell's highest level, moved by r²SCAN's step from its k-point to the true top, and the gap of 0.6 eV is HSE06's by our DFT code. These values leave out spin–orbit coupling, which narrows the ground state's gap by 0.05 eV.", "As the Fermi level rises through the gap, the defect's charge seems to go from 0 to −1, then −2. (0/−1) isn't settled: at a charge of 0, a further hole may well be held like the one before it, but this method can't show by how much. (−1/−2) isn't settled: at a charge of −1, its hole might trap itself in so polar a crystal, and no distortion that would trap it was calculated. It isn't known whether the defect can turn positive.", "Counting from the valence-band top, the study from r²SCAN+rVV10's energies, in the same gap, has (0/−1) not settled; (−1/−2) not settled; (−2/−4) unsettled at 0.53 eV. Not all of that study's levels are settled.", "At a charge of −2, one Te atom nearby moves 1.1 Å towards the site, and then has 6 Te at 2.96 to 3.13 Å.", "In HSE06 some of the charge is in a band at a charge of +1, so that state is left out.", "The study in r²SCAN has these doubts, which the hybrid hasn't tested. Two or more of the vacancy's holes can bond the anions around it in many ways, and the search began from few of those. In our tests on cations' vacancies a wider one lowered some states by over 1 eV, and changed the stable charges of 25 of 38, mostly by adding a positive one low in the gap. So at the charges that hold that many holes the energy may be too high, and a stable charge or a level may be missing or wrong.", "The remaining notes are on the crystal's structure and ground state.", "In r²SCAN+rVV10, a gap as narrow as this crystal's is often half the real one, or less."], "on_the_method": {"known_error": "This sort of defect wasn't checked systematically, but donors' levels deeper than 0.1 eV were 0.3 eV from measured ones on average, and anion vacancies' 0.5 eV."}}, "run_times": {"this_property": ["Our DFT code, r²SCAN single point (16 atoms, 24 k-points): 12 s on 4 vCPUs (AMD EPYC).", "Our DFT code, r²SCAN single point (16 atoms, 90 k-points): 7 s on 16 vCPUs (AMD EPYC).", "Our DFT code, r²SCAN single point with band energies, 4 runs (16 atoms, 60 k-points): from 11 s (bands at 11 k-points) to 37 s (bands at 88 k-points) on 16 vCPUs (AMD EPYC), summing to 91 s.", "Our DFT code, HSE06 single point with band energies (16 atoms, 40 k-points, bands at 9 k-points): 6.9 min on 32 vCPUs (AMD EPYC).", "Our DFT code, HSE06 single point (16 atoms, 40 k-points): 4.3 min on 32 vCPUs (AMD EPYC).", "Our DFT code, r²SCAN single point with band energies (16 atoms, 48 k-points, bands at 4 k-points): 25 s on 4 vCPUs (AMD EPYC).", "Our DFT code, r²SCAN DFPT permittivity and Born charges with their ground state (16 atoms, 24 k-points): 7.0 min on 16 vCPUs (AMD EPYC).", "Our DFT code, r²SCAN DFPT Γ-point phonons with their ground state (16 atoms, 24 k-points): 36 min on 16 vCPUs (AMD EPYC).", "pydefect, finite-size charge corrections, 23 runs: 2 to 5 s each on 4 vCPUs (AMD EPYC), summing to 74 s.", "Its runs, timed or not, include those on the perfect crystal, and the semilocal search for the defect's structures."]}}